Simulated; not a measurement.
{"formula": "C2H6AlF4N5", "space_group": "Fdd2", "property": "electric field gradients and quadrupole couplings", "method": {"name": "r²SCAN+rVV10", "program": "dft", "known_error": "In our tests on 74 crystals, 83 quadrupole couplings of various elements lay typically 10% from the measured ones, and within 25% four times in five, though small ones can be far off."}, "notes": ["The gradients are for atoms at rest. Vzz is the tensor's principal value of largest size. A coupling is the size of eQVzz/h, for the isotope's tabulated quadrupole moment Q (Stone, IAEA, INDC(NDS)-0833, 2021). A site's number counts its element's sites in the structure's order.", "Our tests had no ²H, and no ¹⁴N in a molecule. Where water or a CH₃, NH₃ or NH₄ group turns, a measured coupling is an average, and can be far smaller.", "The remaining notes are on the crystal's structure and ground state.", "The gap in r²SCAN+rVV10 is typically 20 to 30% too narrow, by our tests."], "caution": "Some of these results are doubtful; see the notes after them.", "structure": {"cell": {"a": 20.472, "b": 35.799, "c": 3.597}, "sites": [["Al", "16b", 0.0668, 0.0139, 0.038], ["C", "16b", 0.0158, 0.3309, 0.8319], ["C", "16b", 0.0588, 0.3868, 0.9039], ["N", "16b", -0.001, 0.1109, 0.2375], ["N", "16b", 0.012, 0.2936, 0.8467], ["N", "16b", 0.0275, 0.146, 0.189], ["N", "16b", 0.0697, 0.35, 0.96], ["N", "16b", 0.0985, 0.4142, 0.0049], ["H", "16b", 0.0255, 0.0878, 0.1683], ["H", "16b", 0.0329, 0.2183, 0.3202], ["H", "16b", 0.0449, 0.2796, 1.0041], ["H", "16b", 0.0877, 0.4407, 0.9337], ["H", "16b", 0.1092, 0.3376, 0.0868], ["H", "16b", 0.1085, 0.1585, 0.8867], ["F", "16b", 0.0208, 0.4695, 0.5419], ["F", "16b", 0.0633, 0.0138, 0.5384], ["F", "16b", 0.0911, 0.061, 0.0472], ["F", "16b", 0.1071, 0.2429, 0.2782]], "relaxed_in": "r²SCAN+rVV10", "starting_structure": "a measured one from the Crystallography Open Database"}, "values": {"sites": {"Al": {"Vzz_1e21_V_per_m2": 0.93, "asymmetry": 0.78, "Vzz_axis": "along c (towards a neighbouring F)", "isotope": "27Al", "quadrupole_coupling_size_MHz": 3.3, "highest_NQR_line_MHz": 0.904}, "C1": {"Vzz_1e21_V_per_m2": -1.76, "asymmetry": 0.23}, "C2": {"Vzz_1e21_V_per_m2": 1.1, "asymmetry": 0.8}, "N1": {"Vzz_1e21_V_per_m2": -8.72, "asymmetry": 0.72, "isotope": "14N", "quadrupole_coupling_size_MHz": 4.31, "highest_NQR_line_MHz": 4.01}, "N2": {"Vzz_1e21_V_per_m2": -8.81, "asymmetry": 0.4, "isotope": "14N", "quadrupole_coupling_size_MHz": 4.35, "highest_NQR_line_MHz": 3.7}, "N3": {"Vzz_1e21_V_per_m2": 10.2, "asymmetry": 0.1, "isotope": "14N", "quadrupole_coupling_size_MHz": 5.05, "highest_NQR_line_MHz": 3.91}, "N4": {"Vzz_1e21_V_per_m2": -6.86, "asymmetry": 0.52, "isotope": "14N", "quadrupole_coupling_size_MHz": 3.39, "highest_NQR_line_MHz": 2.98}, "N5": {"Vzz_1e21_V_per_m2": -9.0, "asymmetry": 0.4, "isotope": "14N", "quadrupole_coupling_size_MHz": 4.45, "highest_NQR_line_MHz": 3.78}, "H1": {"Vzz_1e21_V_per_m2": 3.02, "asymmetry": 0.2, "isotope": "2H", "quadrupole_coupling_size_MHz": 0.209, "highest_NQR_line_MHz": 0.167}, "H2": {"Vzz_1e21_V_per_m2": 3.16, "asymmetry": 0.19, "isotope": "2H", "quadrupole_coupling_size_MHz": 0.218, "highest_NQR_line_MHz": 0.174}, "H3": {"Vzz_1e21_V_per_m2": 3.46, "asymmetry": 0.2, "isotope": "2H", "quadrupole_coupling_size_MHz": 0.239, "highest_NQR_line_MHz": 0.191}, "H4": {"Vzz_1e21_V_per_m2": 3.68, "asymmetry": 0.18, "isotope": "2H", "quadrupole_coupling_size_MHz": 0.254, "highest_NQR_line_MHz": 0.202}, "H5": {"Vzz_1e21_V_per_m2": 2.66, "asymmetry": 0.21, "isotope": "2H", "quadrupole_coupling_size_MHz": 0.184, "highest_NQR_line_MHz": 0.148}, "H6": {"Vzz_1e21_V_per_m2": 3.03, "asymmetry": 0.23, "isotope": "2H", "quadrupole_coupling_size_MHz": 0.209, "highest_NQR_line_MHz": 0.169}, "F1": {"Vzz_1e21_V_per_m2": -6.52, "asymmetry": 0.81}, "F2": {"Vzz_1e21_V_per_m2": 11.9, "asymmetry": 0.07}, "F3": {"Vzz_1e21_V_per_m2": 6.61, "asymmetry": 0.57}, "F4": {"Vzz_1e21_V_per_m2": 7.11, "asymmetry": 0.4}}}, "ground_state": {"method": "r²SCAN+rVV10", "program": "dft", "energy_above_hull_meV_per_atom": 91, "magnetic_order": "none"}, "notes_on_the_results": {"notes": ["By Löwdin's projections, Al's p orbital along the axis of Vzz holds 0.36 electrons, and the two across it 0.35 each on average. These counts move charge from anions to cations, so they compare only between sites with like neighbours, and to about 0.03 electron. In our tests an imbalance of under 0.2 electron followed the gradient poorly.", "Where the asymmetry is near 1, Vzz's sign and axis say little."]}, "run_times": {"this_property": ["r²SCAN+rVV10 single point with electric field gradients (72 atoms, 96 k-points): 52 s on 16 vCPUs (AMD EPYC).", "r²SCAN+rVV10 single point (72 atoms, 96 k-points): 73 s on 16 vCPUs (AMD EPYC).", "Together these used 33 vCPU-minutes."]}}